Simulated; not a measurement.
{"formula": "La2Sc3Rh2", "space_group": "C2/m", "property": "magnetic ground state among collinear orders", "method": {"name": "r²SCAN", "program": "dft", "known_error": "On metals with no moment on V to Ni or in an f shell in our tests, it told rightly whether a magnet has a net moment or is an antiferromagnet in 4 of 7, gave moments to 7 of 18 that have no magnetic order, and made weak magnets' moments several times too large. Its competing phases and elements may have used any of our builds. Put on one zero, their energies agreed within 0.13 meV per atom in nine of ten, but about one magnetic run in fifty ended in another state."}, "notes": ["The moments are spins alone, and a site's is that within a sphere whose radius is about 0.4 of its atom's shortest bond.", "A label such as Sc1 counts that element's sites, in the structure's order.", "The polarisation is averaged over about 0.1 eV."], "caution": "Some of these results are doubtful; see the notes after them.", "structure": {"cell": {"a": 12.036, "b": 3.715, "c": 8.702, "beta": 118.33}, "sites": [["La", "4i", 0.3434, 0, 0.2067], ["Sc", "2a", 0, 0, 0], ["Sc", "4i", 0.1255, 0, 0.4267], ["Rh", "4i", 0.3351, 0, 0.7574]], "relaxed_in": "r²SCAN", "starting_structure": "a calculated one from the Alexandria database"}, "values": {"magnetic_order": "ferromagnetic", "kind_of_order_is_decided_in_this_method": false, "net_moment_μB_per_formula_unit": 0.36, "magnetisation_T": 0.025, "site_moments_μB": {"La": 0.04, "Sc1": 0.04}, "spin_polarisation_at_fermi_level_percent": 13, "list_of_orders": [{"order": "parallel spins", "energy_meV_per_magnetic_atom": 0}, {"order": "no moments", "energy_meV_per_magnetic_atom": 1.9}]}, "ground_state": {"method": "r²SCAN", "program": "dft", "energy_above_hull_meV_per_atom": 68}, "notes_on_the_results": {"notes": ["By their coarse meshes of k-points, the list's energies can be several meV off.", "The magnetic order is undecided, since the lowest states are too close to rank with confidence. One of them has no moments, and the values are for another. DFT often gives a metal weak moments that the real one lacks, so this one's may not be real.", "No state is clearly lower than this one, of those found from nine collinear starts. The list's distances and energies, per magnetic atom, are from rougher runs with fewer k-points, on the structure relaxed from parallel spins. With the full k-points, and relaxed only where that promised a gain, the best other state lies 0.7 meV per magnetic atom higher. One rougher run, whose opposed spins are slight within the atomic spheres, ended 0.7 meV per magnetic atom above parallel spins, and isn't counted among the other states. The atoms that count as magnetic here are all of the La and 1/3 of the Sc."]}}